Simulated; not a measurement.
{"formula": "MgAuZn", "space_group": "P-62m", "property": "orbital make-up of the electronic states", "method": {"name": "r²SCAN, with Löwdin's projections of the states", "program": "our DFT code", "known_error": "In our tests on 61 crystals, our DFT code and VASP agreed within 0.05 eV on a centre and 1 point on a share nine times in ten, but another choice of orbitals often changes a share by 10 to 60% of itself, and typically moves a centre by 0.1 eV, or by 0.3 for an early metal's d and 0.7 for a metal's p."}, "notes": ["Our DFT code projects the states on free atoms' orbitals, made orthogonal by Löwdin's method, and our own script averages over energy, so counts and shares are approximate.", "A shell's centre is the mean energy of the middle 80% of its filled states, over all its element's atoms, and its marks are the means around their 10% and 90% points. Its count includes its share of the bonds, so a formally empty shell has one too.", "In our tests against measurement (in arXiv:1505.05245 and arXiv:2007.11150), r²SCAN put the d states of Zn and Cd 1.6 to 3.2 eV too high.", "Energies are from the Fermi level, and states are counted down to −12 eV, or −17 for Zn 3d. A shell may have gaps between its marks, so its centre is a mean and needn't be a level. Weight in a distant band can pull a mark far out, and the centre too.", "Densities of states are of both spins, and are converged to about 5%, except beside narrow peaks and in dips. Those at the Fermi level are averaged over about 0.1 eV, so beside a steep edge they take in its tail.", "These states are calculated without spin–orbit coupling, which would split Au 5d."], "caution": "Some of these results are doubtful; see the notes after them.", "values": {"filled_shells": {"Au 5d": {"electrons_per_atom": 9.8, "centre_eV": -5.3, "lower_mark_eV": -6.7, "upper_mark_eV": -4.5}, "Zn 3d": {"electrons_per_atom": 10.0, "centre_eV": -7.67, "lower_mark_eV": -8.0, "upper_mark_eV": -6.8}}, "states_at_the_fermi_level_per_eV_per_atom": 0.23, "mean_states_per_eV_per_atom_in_ranges_from_the_fermi_level": {"−1.5 to 0 eV": 0.28, "−0.3 to 0 eV": 0.28, "0 to 0.3 eV": 0.25, "0 to 1.5 eV": 0.32}, "shares_at_the_fermi_level_percent": {"Au 5d": 5, "Zn 3d": 1, "the rest": 95}, "states_at_the_fermi_level_per_eV_per_atom_of_its_element": {"Au 5d": 0.032, "Zn 3d": 0.005}}, "structure": {"cell": {"a": 6.835, "c": 3.946}, "sites": [["Mg", "3f", 0.4155, 0, 0], ["Au", "1a", 0, 0, 0], ["Au", "2d", "1/3", "2/3", 0.5], ["Zn", "3g", 0.7497, 0, 0.5]], "relaxed_in": "r²SCAN", "starting_structure": "a calculated one from the Alexandria database"}, "ground_state": {"method": "r²SCAN", "program": "our DFT code", "energy_above_hull_meV_per_atom": 9, "magnetic_order": "none"}, "notes_on_the_results": {"notes": ["Within 1.5 eV of the Fermi level the density of states, per eV and atom and averaged over about 0.1 eV, is highest (0.37) at +1.10 eV. Within 1.5 eV of the Fermi level it is lowest (0.23) at +0.05 eV.", "The rest of the states lies in shells that aren't named, such as most elements' outer s, or in no orbital, as between the atoms. At the Fermi level it is so large that the named shells are a poor description. Most metals' empty p shells aren't projected on, so their neighbours' counts and shares take in part of that weight.", "The remaining notes are on the crystal's structure and ground state.", "The crystal lies 9 meV per atom above another structure of this formula, one from Alexandria in space group Cmcm."]}, "run_times": {"this_property": ["Our DFT code, r²SCAN single point with density of states (9 atoms, 324 k-points, 2,057-point k-mesh for the density of states): 62 s on 4 vCPUs (AMD EPYC)."]}}